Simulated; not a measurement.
{"formula": "Mg2Pd4Pt2B", "space_group": "I4/mmm", "property": "plasma frequency and Fermi velocity", "method": {"name": "r²SCAN", "program": "The DFT code and BoltzTraP2 26.3.1", "known_error": "In our tests on 28 metals, its plasma frequencies missed the measured ones by 13% in the median and were mostly too high, most of all in the magnets Fe and FeSn, at 1.7 and 2.6 times the measured."}, "notes": ["BoltzTraP2 interpolated the bands from 349 irreducible k-points. The sums over the Fermi surface are at 300 K, without spin–orbit coupling. The plasma frequency is Drude's, unscreened. All electrons are taken to have one mean free path λ, which isn't calculated. Correlations that make electrons heavier are left out."], "structure": {"cell": {"a": 5.733, "c": 7.978}, "sites": [["Mg", "4d", 0, 0.5, 0.25], ["Pd", "8h", 0.257, 0.257, 0], ["Pt", "4e", 0, 0, 0.2569], ["B", "2a", 0, 0, 0]], "relaxed_in": "r²SCAN", "starting_structure": "a calculated one from the Alexandria database"}, "values": {"plasma_frequency_eV": 4.14, "rms_fermi_velocity_1e5_m_per_s": 5.2, "resistivity_times_mean_free_path_1e-16_ohm_m2": 16.3, "lowest_plasma_frequency_eV": 3.99, "highest_plasma_frequency_eV": 4.44, "resistivity_times_mean_free_path_along_best_axis_1e-16_ohm_m2": 14.4, "resistivity_times_mean_free_path_along_worst_axis_1e-16_ohm_m2": 17.5}, "ground_state": {"method": "r²SCAN", "program": "dft", "energy_above_hull_meV_per_atom": 0, "magnetic_order": "none"}, "notes_on_the_results": {"notes": ["The plasma frequency is 3.99 eV in the ab plane and 4.44 along c, with a root mean square of 4.14. On their own k-mesh, these sums have 0.35 states per eV and atom at the Fermi level.", "The resistivity times λ is 17.5 × 10⁻¹⁶ Ω m² in the ab plane and 14.4 along c, with a harmonic mean of 16.3."]}, "run_times": {"this_property": ["r²SCAN single point with band energies, 2 runs (9 atoms, 7×7×7 k-mesh): 15 s (bands at 59 k-points) and 23 s (bands at 150 k-points) on 4 vCPUs (AMD EPYC).", "r²SCAN single point with band energies, 3 runs (9 atoms, 7×7×7 k-mesh): from 9 s (bands at 349 k-points) to 13 s (bands at 320 k-points) on 16 vCPUs (AMD EPYC), summing to 32 s.", "BoltzTraP2, band interpolation and Boltzmann transport, 3 runs (9 atoms, 10 bands): from 9 s (150 irreducible k-points) to 10 s (349 irreducible k-points) on 4 vCPUs, summing to 29 s.", "Together these used 13 vCPU-minutes."]}}